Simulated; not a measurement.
{"formula": "BaBeCl4", "space_group": "P2_1/m", "property": "band gap", "method": {"name": "HSE06, without phonons or spin–orbit coupling, but for the values that name the coupling", "program": "dft"}, "notes": ["Coordinates of k are in the reciprocal axes of the conventional cell."], "values": {"band_gap_eV": 7.25, "gap_type": "indirect", "valence_top_at": "zone-boundary point k = (0.5, 0, −0.5)", "conduction_bottom_at": "Γ", "least_direct_gap_eV": 7.41, "least_direct_gap_at": "Γ", "band_gap_with_spin_orbit_eV": 7.25}, "structure": {"cell": {"a": 5.92, "b": 9.275, "c": 6.078, "beta": 98.77}, "sites": [["Ba", "2e", 0.1189, 0.25, 0.1632], ["Be", "2e", 0.6061, 0.25, 0.6718], ["Cl", "2e", 0.2658, 0.25, 0.6822], ["Cl", "2e", 0.6504, 0.25, 0.3498], ["Cl", "4f", 0.2472, 0.5743, 0.165]], "relaxed_in": "r²SCAN+rVV10", "starting_structure": "a calculated one from the Alexandria database"}, "ground_state": {"method": "r²SCAN+rVV10", "program": "dft", "energy_above_hull_meV_per_atom": 21, "band_gap_eV": 6.38, "magnetic_order": "none"}, "notes_on_the_results": {"notes": ["Spin–orbit coupling doesn't change the gap in r²SCAN on this structure, and so is taken not to change HSE06's.", "The remaining notes are on the crystal's structure and ground state.", "The crystal lies 21 meV per atom above another structure of this formula, one built by analogy with a form of SrBeF₄, in space group P2_1/c."], "on_the_method": {"known_error": "In our tests on 19 halides to which it gave over 6 eV, HSE06 was 2 eV narrower than the measured gap on average."}}, "run_times": {"this_property": ["HSE06 single point with band energies (12 atoms, 20 k-points, bands at 9 k-points): 13 s on 16 vCPUs (AMD EPYC).", "r²SCAN single point, 2 runs (12 atoms): 18 s (36 k-points) and 18 s (120 k-points) on 4 vCPUs.", "r²SCAN single point with band energies, 2 runs (12 atoms, 36 k-points): 6 s (bands at 65 k-points) and 7 s (bands at 95 k-points) on 16 vCPUs (AMD EPYC).", "r²SCAN single point with band energies (12 atoms, 36 k-points, bands at 40 k-points): 17 s on 4 vCPUs (Intel Xeon).", "r²SCAN+SOC single point with band energies (12 atoms, 36 k-points, with a search for the band edges over many further k-points): 13 s on 16 vCPUs (AMD EPYC).", "Together these used 14 vCPU-minutes.", "Of these, the runs added for a study of the band edges with spin–orbit coupling (methods run: r²SCAN, r²SCAN+SOC) used 10 vCPU-minutes.", "A calculation may also rest on runs that weren't added for it."]}}